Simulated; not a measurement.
{"formula": "CsAgPtBr6", "space_group": "P312", "property": "band gap", "method": {"name": "HSE06, without phonons or spin–orbit coupling, but for the values that name the coupling", "program": "dft", "known_error": "In our tests on nine compounds of Pd, Pt or Ir without moments, none an oxide, fluoride or chloride, HSE06 missed the measured gap by 0.3 eV on average, either way."}, "notes": ["HSE06's band edges were sought on its k-mesh, at points where the ground state's bands lie at or near their edges, and where its own levels pointed to a narrower gap. So a place that symmetry doesn't fix is usually taken from those bands, and is only rough.", "The change that spin–orbit coupling makes to the gap is from HSE06 made self-consistent with it.", "Coordinates of k are in the reciprocal axes of the conventional cell."], "values": {"band_gap_eV": 2.14, "gap_type": "indirect, but nearly direct", "valence_top_at": "near k = (0.33, 0.33, 0.17)", "conduction_bottom_at": "near k = (0.67, −0.33, 0.08)", "least_direct_gap_eV": 2.17, "least_direct_gap_at": "near k = (0.33, 0.33, 0.03)", "band_gap_with_spin_orbit_eV": 2.14, "gap_type_with_spin_orbit": "indirect", "least_direct_gap_with_spin_orbit_eV": 2.17}, "structure": {"cell": {"a": 6.97, "c": 7.847}, "sites": [["Cs", "1a", 0, 0, 0], ["Ag", "1d", "1/3", "2/3", 0.5], ["Pt", "1f", "2/3", "1/3", 0.5], ["Br", "6l", 0.382, 0.0386, 0.6837]], "relaxed_in": "r²SCAN+rVV10", "starting_structure": "a calculated one from the Alexandria database"}, "ground_state": {"method": "r²SCAN+rVV10", "program": "dft", "energy_above_hull_meV_per_atom": 106, "band_gap_eV": 1.2, "band_gap_with_spin_orbit_eV": 1.19, "magnetic_order": "none"}, "notes_on_the_results": {"notes": ["At their nearest, the two edges' k-points lie 0.20 Å⁻¹ apart."]}, "run_times": {"this_property": ["HSE06 single point with band energies, 2 runs (9 atoms): 51 s (3×3×3 k-mesh, bands at 3 k-points) and 98 s (4×4×4 k-mesh, bands at 4 k-points) on 16 vCPUs (Intel Xeon).", "HSE06+SOC single point with band energies (9 atoms, 3×3×3 k-mesh, bands at 3 k-points): 3.3 min on 16 vCPUs (Intel Xeon).", "Together these used 92 vCPU-minutes."]}}